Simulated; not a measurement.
{"formula": "Cu6Ag", "space_group": "I4/mmm", "property": "plasma frequency and Fermi velocity", "method": {"name": "r²SCAN", "program": "The DFT code and BoltzTraP2 26.3.1", "known_error": "In our tests on 28 metals, its plasma frequencies missed the measured ones by 13% in the median and were mostly too high, most of all in the magnets Fe and FeSn, at 1.7 and 2.6 times the measured."}, "notes": ["BoltzTraP2 interpolated the bands from 632 irreducible k-points. The sums over the Fermi surface are at 300 K, without spin–orbit coupling. The plasma frequency is Drude's, unscreened. All electrons are taken to have one mean free path λ, which isn't calculated. Correlations that make electrons heavier are left out."], "structure": {"cell": {"a": 2.651, "c": 24.522}, "sites": [["Cu", "4e", 0, 0, 0.1488], ["Cu", "4e", 0, 0, 0.2837], ["Cu", "4e", 0, 0, 0.4186], ["Ag", "2a", 0, 0, 0]], "relaxed_in": "r²SCAN", "starting_structure": "a calculated one from the Open Quantum Materials Database"}, "values": {"plasma_frequency_eV": 8.47, "rms_fermi_velocity_1e5_m_per_s": 11.0, "resistivity_times_mean_free_path_1e-16_ohm_m2": 7.75, "lowest_plasma_frequency_eV": 8.22, "highest_plasma_frequency_eV": 8.95, "resistivity_times_mean_free_path_along_best_axis_1e-16_ohm_m2": 7.55, "resistivity_times_mean_free_path_along_worst_axis_1e-16_ohm_m2": 7.85}, "ground_state": {"method": "r²SCAN", "program": "dft", "energy_above_hull_meV_per_atom": 54, "magnetic_order": "none"}, "notes_on_the_results": {"notes": ["The plasma frequency is 8.22 eV in the ab plane and 8.95 along c, with a root mean square of 8.47. On their own k-mesh, these sums have 0.28 states per eV and atom at the Fermi level.", "The resistivity times λ is 7.85 × 10⁻¹⁶ Ω m² in the ab plane and 7.55 along c, with a harmonic mean of 7.75."]}, "run_times": {"this_property": ["r²SCAN single point with band energies, 4 runs (7 atoms, 484 k-points): from 13 s (bands at 108 k-points) to 26 s (bands at 320 k-points) on 4 vCPUs (AMD EPYC), summing to 82 s.", "r²SCAN single point with band energies (7 atoms, 484 k-points, bands at 632 k-points): 15 s on 16 vCPUs (AMD EPYC).", "BoltzTraP2, band interpolation and Boltzmann transport, 3 runs (7 atoms, 7 bands): from 12 s (108 irreducible k-points) to 14 s (632 irreducible k-points) on 4 vCPUs (AMD EPYC), summing to 38 s.", "Together these used 12 vCPU-minutes."]}}